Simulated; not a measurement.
{"formula": "RbMnPaN3", "space_group": "P2_1/m", "property": "refractive index and optical absorption", "method": {"name": "r²SCAN by independent particles, moved to HSE06's gap, without excitons, local fields, phonons or spin–orbit coupling", "program": "dft", "known_error": "We have no test on magnets, and in our tests on 54 other crystals with direct gaps over 1.2 eV, it missed the refractive index measured below the gap by 3% on average."}, "notes": ["In a magnet one shift for all transitions is crude, and those within an ion's own shell, which colour many such crystals, are missing. If p, d or f levels of Pa form a band edge, spin–orbit coupling mixes them, which can brighten a weak or forbidden transition, though not one that parity forbids, and can shrink the spread between polarisations. r²SCAN misplaces the f levels of Pa, so the transitions from or to them are unreliable.", "The onsets share the error of HSE06's gap. In our tests on 44 magnetic insulators of 3d metals, HSE06 missed the measured gap, mostly an edge of absorption, by 0.7 eV on average, and was usually too wide.", "Coordinates of k are in the reciprocal axes of the conventional cell.", "The remaining notes are on the crystal's structure and ground state.", "Few compounds of Pa have been made, so a missing competing phase is likelier than usual.", "r²SCAN can choose the wrong magnetic order, or give one to a crystal that really has none."], "caution": "The crystal's structure or ground state is in some doubt; see the notes after the results.", "structure": {"cell": {"a": 8.01, "b": 3.618, "c": 8.405, "beta": 106.16}, "sites": [["Rb", "2e", 0.192, 0.25, 0.2116], ["Mn", "2e", 0.0749, 0.25, 0.6036], ["Pa", "2e", 0.658, 0.25, 0.1512], ["N", "2e", 0.1649, 0.25, 0.8388], ["N", "2e", 0.5266, 0.25, 0.8773], ["N", "2e", 0.8586, 0.25, 0.43]], "relaxed_in": "r²SCAN", "starting_structure": "a calculated one from the Alexandria database"}, "values": {"refractive_index_at_long_wavelengths": 2.39, "electronic_permittivity": 5.71, "refractive_index_at_589_nm": 2.65, "refractive_index_at_589_nm_by_polarisation": {"at 32° from a": 2.03, "at 48° from c": 2.81, "along b": 3.01}, "birefringence_at_long_wavelengths": 0.652, "birefringence_at_589_nm": 0.98, "abbe_number": null, "onset_of_direct_absorption_at_1_per_μm_eV": 2.49, "onset_above_band_gap_eV": 0.0, "onset_of_direct_absorption_at_10_per_μm_eV": 2.51, "direct_absorption_at_589_nm_per_μm": 0, "efficiency_of_an_ideal_solar_cell_0.5_μm_thick_by_direct_absorption_percent": 12.7}, "ground_state": {"method": "r²SCAN", "program": "dft", "energy_above_hull_meV_per_atom": 28, "magnetic_order": "antiferromagnetic"}, "notes_on_the_results": {"notes": ["Every transition is moved up by 1.15 eV, which makes the least direct gap 2.49 eV, as in HSE06. That is also its band gap.", "The transition across r²SCAN's least direct gap, at the zone-boundary point k = (0.5, 0, −0.5), is weak: its Kane energy 2|p|²/m is 0.60 eV, as a mean over polarisations. No transition at that point up to 3.0 eV higher has a mean Kane energy of 1 eV. But absorption is strong just above that gap, so the transition across the least direct gap doesn't describe the edge.", "Some polarisation reaches 1 per μm at 2.49 eV, and at 3.15 eV all of them do, a spread of 0.66 eV. The first polarisation lies along b and the last at 29° from a, 90° apart.", "Up to 9 eV, the mean ε₂, smoothed by 0.1 eV, has peaks of 3.2 at 2.7 eV, 4.4 at 3.5 eV and 6.6 at 5.3 eV.", "The mean index rises by 0.5223 from 656 to 486 nm, for an Abbe number of 3.2, which doesn't count, since the crystal absorbs at or near those wavelengths.", "Sunlight (AM1.5G) offers 6.3 mA/cm² above the band gap of 2.49 eV, of which a film 500 nm thick on a mirror, with no reflection at its front, absorbs 6.3. With only the radiative loss of a perfect absorber with that gap, a film's efficiency would be 12.7%.", "The remaining notes are on the crystal's structure and ground state.", "Without a U, the gap in r²SCAN of a compound with moments on an open d shell can be several times too narrow."]}, "run_times": {"this_property": ["HSE06 single point with band energies (12 atoms, 48 k-points, bands at 8 k-points, spin-polarised): 5.9 min on 16 vCPUs (Intel Xeon).", "r²SCAN single point with independent-particle optics, 2 runs (12 atoms, 168 k-points, spin-polarised): 73 s (1 k-point for the optics, 52 empty bands) and 13 min (80 empty bands, k·p interpolation between the k-points) on 16 vCPUs (Intel Xeon).", "Together these used 5.5 vCPU-hours."]}}